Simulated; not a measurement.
{"formula": "CsOH·2H2O", "space_group": "Pca2_1", "property": "point defect", "of": {"defect": "Ca on Cs's site", "site": ["Cs", "4a", 0.154, 0.4028, 0.3882]}, "method": {"name": "r²SCAN supercell at one k-point, searched from several starting structures in PBEsol, relaxed in VASP, given its energies by single points in our DFT code, corrected for its size, and set against HSE06's band edges", "program": "VASP 6.6.1 for the supercells' structures, with our DFT code for their energies, our DFT code for the band edges and the permittivity, and pydefect 0.10.1 for the correction", "known_error": "Twenty donors' levels were 0.15 eV from measured ones on average, but the seven deeper than 0.1 eV were 0.4 off and the worst 1.4; formation energies were 0.5 eV off for Schottky and Frenkel pairs, nearly all in halides, and a like calculation of neutral oxygen vacancies was 0.8 eV off. All those tests but the oxygen vacancies' had VASP's energies for the supercells, and not our DFT code's. The cells weren't relaxed again in our DFT code, which would usually change the energies only slightly. A capture's relaxation and emission peak are more sensitive to that."}, "notes": ["Charges from +1 to −1 were calculated, in a supercell of 144 atoms whose images lie 11.3 Å apart. There, at one mean-value k-point, away from Γ, VASP relaxed twelve defect structures with PBEsol, and then, with r²SCAN, the best at each charge that the defect held. A relaxation stops, often at its first step in the second functional, once it is predicted to gain under 4 meV more in the first or 8 meV in the second, and that gain is counted. One that runs out of steps may have up to 50 meV left. The size correction (after Kumagai and Oba) uses a static permittivity of 6.6 to 10.0 by axis. Of two sites it is on the one that is lowest at a charge of +1, by 0.31 eV in PBEsol. Its other charges were started only there, and on another site its levels may differ.", "The remaining notes are on the crystal's structure and ground state.", "The gap in r²SCAN is typically 20 to 30% too narrow, by our tests."], "caution": "Some of these results are doubtful; see the notes after them.", "structure": {"cell": {"a": 13.205, "b": 6.745, "c": 9.038}, "sites": [["Cs", "4a", 0.0797, 0.0623, 0], ["Cs", "4a", 0.154, 0.4028, 0.3882], ["O", "4a", 0.0093, 0.3114, 0.6728], ["O", "4a", 0.0597, 0.6843, 0.7395], ["O", "4a", 0.1255, 0.5251, 0.0047], ["O", "4a", 0.1448, 0.8955, 0.3614], ["O", "4a", 0.197, 0.1921, 0.6934], ["O", "4a", 0.2287, 0.8069, 0.6252], ["H", "4a", 0.0341, 0.7507, 0.2454], ["H", "4a", 0.0439, 0.5447, 0.7108], ["H", "4a", 0.0719, 0.5864, 0.0708], ["H", "4a", 0.108, 0.5795, 0.9071], ["H", "4a", 0.1267, 0.7213, 0.692], ["H", "4a", 0.1232, 0.2265, 0.686], ["H", "4a", 0.1777, 0.8663, 0.4588], ["H", "4a", 0.1962, 0.8669, 0.2844], ["H", "4a", 0.2051, 0.0529, 0.6644], ["H", "4a", 0.2246, 0.707, 0.0889]], "relaxed_in": "r²SCAN", "starting_structure": "a measured one from the Crystallography Open Database"}, "values": {"host_band_gap_eV": 6.43, "stable_charges": [1, 0], "further_charges_may_be_stable": true, "transition_levels": [{"charges": "+1/0", "above_valence_band_eV": 4.94, "below_conduction_band_eV": 1.49, "kind": "electron localised at the defect"}], "formation_energy_with_fermi_level_at_valence_band_top_eV": {"+1": -1.77, "0": 3.16, "-1": 10.15}, "formation_energy_with_fermi_level_in_mid_gap_eV": 1.44, "growth_for_these_energies": {"favours_the_defect": "most", "chemical_potentials_from_elements_at_0_K_eV": {"Ca": -5.06, "Cs": -2.08}, "in_equilibrium_with": ["H₂ gas at 1000 K and 1 bar", "solid CsOH·3H₂O from the Materials Project", "solid Ca(OH)₂ from the Materials Project"]}, "unpaired_electrons": {"+1": 0, "0": 1}, "capture_of_a_carrier": {"charge_before": 0, "captures": "hole", "zero_phonon_line_eV": 4.94, "relaxation_energy_eV": 4.2, "mean_phonon_energy_meV": 136, "huang_rhys_factor": null, "classical_barrier_to_nonradiative_capture_eV": 0.03, "emission_peak_if_radiative_eV": null, "emission_width_at_300_K_eV": null}}, "ground_state": {"method": "r²SCAN", "program": "our DFT code", "energy_above_hull_meV_per_atom": 0, "magnetic_order": "none"}, "notes_on_the_results": {"notes": ["Aligned by the mean electrostatic potential, HSE06's valence-band top lies 0.82 eV below r²SCAN's, and its conduction-band bottom 0.25 eV above r²SCAN's, whose gap is 5.36 eV with the supercell's settings. Unless it is said below, a deep level stays put while those edges move, so its depth changes by that edge's shift.", "The formation energies and levels are from single points in our DFT code with r²SCAN, at the same k-point, on the structures that VASP relaxed: the perfect cell's and the defect's at charges of +1, 0 and −1, and also as the trapped electron distorts it. The elements' energies are our DFT code's too, as the chemical potentials are. The structures, the spins, the orbitals that decide which states count and the relaxation that follows a capture are VASP's. So are r²SCAN's own gap and band edges above, and the energy by which the perfect crystal traps a carrier, which therefore compares only roughly with the energies here.", "At the level (+1/0) the electron is localised in an antibonding orbital around one O (one with 1 Ca, 1 Cs and 2 H neighbours). Its energy is taken from the orbital that it fills, in the distorted cell with that orbital empty, since r²SCAN would spread it out, and moves with the conduction-band bottom from r²SCAN to HSE06. It isn't known whether the defect can turn negative, since no starting structure put a second electron into the first one's distortion.", "At a charge of +1, it has 6 O at 2.32 to 3.64 Å and 7 H at 2.77 to 3.11 Å, where Cs had 15 H at 2.97 to 3.62 Å and 10 O at 3.00 to 3.60 Å (of which 4 O are now 3.71 to 4.29 Å away and 8 H are now 3.61 to 4.20 Å away), and lies 0.9 Å off the site, and one O atom has moved 1.4 Å towards the defect's site. At a charge of 0 the defect has the localised electron. 46% of its orbital is on one O, with 39% on one H nearby. The O's 2 bonds to H, of 1.01 Å, change by between −0.03 and +0.48 Å, its bond to Ca, of 2.38 Å, shortens by 0.10 Å, and its bond to Cs, of 3.77 Å, lengthens by 0.11 Å. The O moves 0.33 Å relative to those neighbours.", "At a charge of −1 it or the atoms near it can rearrange, but the best such structure that was found misses being stable by 0.56 eV where it comes nearest: it has 4 O at 2.35 to 2.54 Å and 6 H at 2.78 to 3.34 Å, where Cs had 15 H at 2.97 to 3.62 Å and 10 O at 3.00 to 3.60 Å (of which 6 O are now 3.81 to 4.39 Å away and 9 H are now 3.51 to 4.28 Å away), and lies 0.9 Å off the site, and one H atom has moved 1.0 Å off its site.", "At a charge of 0 the defect can capture a hole from the valence-band top, which frees 4.94 eV. The atoms then move, by 6.1 amu^½ Å in mass-weighted distance, and give 4.20 eV to phonons, so the emission peaks at 0.73 eV. Of that relaxation, 0.47 eV is the correction for the cell's size, mostly for the ions' polarisation beyond it. The motion and its forces are only those within the cell. By the forces that set off that motion, the phonons' mean energy is 136 meV, and so the Huang–Rhys factor is 31. That makes the band 1.78 eV wide at half its height in the cold, and 1.79 eV at 300 K. The two states' parabolas cross 0.03 eV up, which is the classical barrier to capture without light. Any error in HSE06's gap passes into these energies. Stiff modes rule the phonons' mean energy, and far softer ones the atoms' motion, so that Huang–Rhys factor can't be trusted. By these energies so much of what the capture frees goes to phonons that it would hardly give light, so its peak and width are only for information. The hole is taken from its band's edge, though by this method it first traps itself in this crystal, by 1.66 eV, which would lower the zero-phonon line by as much. In our tests in GaN, this method's emission peaks were 0.15 to 0.9 eV too low.", "H₂ and O₂ are taken as no richer than at 1000 K and 1 bar, and all else is at 0 K. With the Fermi level less than 1.77 eV above the valence-band top its energy is below zero, so it would form until it had pushed the Fermi level back.", "Only the nearest neighbours are listed, so longer bonds may be left out. HSE06 often makes so wide a gap too narrow, by a few tenths of an eV or, in the widest, by over 2 eV, so levels may lie further from one edge or both than is given, and one just inside the true gap may be missed. The edges' error also passes into the formation energies of charged states, and of those with a shallow or localised carrier."]}, "run_times": {"this_property": ["Our DFT code, r²SCAN single point (72 atoms, 12 k-points): 23 s on 16 vCPUs (Intel Xeon).", "Our DFT code, HSE06 single point (72 atoms, 8 k-points): 76 s on 32 vCPUs (AMD EPYC).", "Our DFT code, r²SCAN single point with band energies (72 atoms, 32 k-points, bands at 4 k-points): 21 s on 16 vCPUs (Intel Xeon).", "Our DFT code, r²SCAN DFPT Γ-point phonons, permittivity and Born charges with their ground state (72 atoms, 12 k-points, further k-points of its own for the field's response): 4.8 min on 16 vCPUs (Intel Xeon).", "pydefect, finite-size charge corrections, 20 runs: 2 to 9 s each on 4 vCPUs (AMD EPYC), summing to 71 s.", "Our DFT code, r²SCAN single point, 5 runs (144 atoms, 1 k-point): from 24 s to 1.8 min (spin-polarised) on 4 vCPUs (Intel Xeon), summing to 4.2 min.", "Our DFT code, r²SCAN single point with band energies (72 atoms, 32 k-points, bands at 12 k-points): 3.8 min on 4 vCPUs (Intel Xeon).", "Its runs, timed or not, include those on the perfect crystal, and any on an element, but not those behind its hull of competing phases."]}}